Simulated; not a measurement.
{"formula": "KMgUBr6", "space_group": "P-31c", "property": "refractive index and optical absorption", "method": {"name": "r²SCAN+U by independent particles, moved to HSE06's gap, without excitons, local fields, phonons or spin–orbit coupling", "program": "dft", "known_error": "We have no test on magnets, and in our tests on 54 other crystals with direct gaps over 1.2 eV, it missed the refractive index measured below the gap by 3% on average."}, "notes": ["In a magnet one shift for all transitions is crude, and those within an ion's own shell, which colour many such crystals, are missing. With uranium, spin–orbit coupling could lower the edge by anything from almost nothing to about 1.2 eV, and no value from this spectrum is corrected for that. If p, d or f levels of uranium form a band edge, spin–orbit coupling mixes them, which can brighten a weak or forbidden transition, though not one that parity forbids. r²SCAN+U misplaces the f levels of uranium, so the transitions from or to them are unreliable.", "Spin–orbit coupling, which is left out, splits a partly filled f shell, and may change the gap and this spectrum markedly.", "The onsets share the error of HSE06's gap. We have no test on such magnets, and in our tests on four magnetic dioxides of actinides HSE06 missed the measured gap by 0.3 eV on average.", "The remaining notes are on the crystal's structure and ground state.", "The ground state's moments on uranium are the spins alone, without the orbital moments that spin–orbit coupling brings. The real moments on uranium, and their order, may be quite different, or they may vanish.", "In our tests on UO₂, CeO₂ and CeF₃, the gap in r²SCAN+U was about 1 to 3 eV too narrow (against the measured gaps in Chen and Kaltsoyannis, J. Phys. Chem. C 126, 11426, 2022; Lukens et al., Chemical Science, 2023; and Itoh et al., Journal of Luminescence, 2009).", "With spin–orbit coupling a gap in r²SCAN+U is usually too narrow, so it needn't be nearer the real one than the gap without.", "r²SCAN+U can choose the wrong magnetic order, or give one to a crystal that really has none."], "caution": "The crystal's structure or ground state is in some doubt; see the notes after the results.", "values": {"refractive_index_at_long_wavelengths": 1.76, "electronic_permittivity": 3.11, "refractive_index_at_589_nm": 1.81, "refractive_index_at_589_nm_by_polarisation": {"across c": 1.83, "along c": 1.78}, "birefringence_at_long_wavelengths": 0.034, "birefringence_at_589_nm": 0.043, "abbe_number": 18, "onset_of_direct_absorption_at_1_per_μm_eV": 3.06, "onset_above_band_gap_eV": 0.0, "onset_of_direct_absorption_at_10_per_μm_eV": 3.62, "direct_absorption_at_589_nm_per_μm": 0, "efficiency_of_an_ideal_solar_cell_0.5_μm_thick_by_direct_absorption_percent": 3.6}, "structure": {"cell": {"a": 7.286, "c": 14.119}, "sites": [["K", "2b", 0, 0, 0], ["Mg", "2c", "1/3", "2/3", 0.25], ["U", "2d", "2/3", "1/3", 0.25], ["Br", "12i", 0.0243, 0.3781, 0.1374]], "relaxed_in": "r²SCAN+U (U = 1 eV on uranium)", "starting_structure": "a calculated one from the Alexandria database"}, "ground_state": {"method": "r²SCAN+U", "program": "dft", "energy_above_hull_meV_per_atom": 33, "magnetic_order": "ferromagnetic", "kind_of_order_is_decided_in_this_method": false}, "notes_on_the_results": {"notes": ["Every transition is moved up by 0.55 eV, which makes the least direct gap 3.06 eV, as in HSE06. That is also its band gap.", "The transition across r²SCAN+U's least direct gap, at K, is weak: its Kane energy 2|p|²/m is 0.16 eV, as a mean over polarisations (0.18 across c and 0.13 along c). Several states lie at each end, and the Kane energy is summed over those at one end. The first transition at that point whose mean Kane energy is 1 eV or more lies 2.85 eV higher.", "The polarisations' onsets lie close together: their spread, from where one reaches 1 per μm to where all do, is 0.01 eV.", "Up to 10 eV, the mean ε₂, smoothed by 0.1 eV, has peaks of 0.88 at 3.6 eV, 5.1 at 8.5 eV and 4.6 at 9.3 eV.", "Sunlight (AM1.5G) offers 1.5 mA/cm² above the band gap of 3.06 eV, of which a film 500 nm thick on a mirror, with no reflection at its front, absorbs 1.4. With only the radiative loss of a perfect absorber with that gap, a film's efficiency would be 3.6%.", "The remaining notes are on the crystal's structure and ground state.", "The magnetic order is undecided, since the lowest states are too close to rank with confidence. The spins lie 7.3 Å or more apart and hardly couple, so they would be paramagnetic at all but the lowest temperatures."]}, "run_times": {"this_property": ["HSE06 single point with band energies (18 atoms, 12 k-points, bands at 4 k-points, spin-polarised): 6.6 min on 16 vCPUs (Intel Xeon).", "HSE06 single point with band energies (18 atoms, 12 k-points, bands at 4 k-points, spin-polarised): 2.8 min on 32 vCPUs (Intel Xeon).", "PBEsol+U single point, 6 runs (18 atoms, 4 k-points, spin-polarised): 13 s to 3.6 min each on 4 vCPUs, summing to 12 min.", "PBEsol+U search for the lowest filling of the orbitals (18 atoms, 4 k-points, spin-polarised, light settings): 6.9 min on 4 vCPUs (Intel Xeon).", "r²SCAN+U single point with independent-particle optics, 2 runs (18 atoms, 75 k-points, spin-polarised): 1.8 min (1 k-point for the optics, 68 empty bands) and 6.8 min (134 empty bands, k·p interpolation between the k-points) on 16 vCPUs.", "Together these used 6.8 vCPU-hours."]}}